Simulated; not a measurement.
{"material": "amorphous SiO₂/largely crystalline HfO₂ with an oxide layer of Ta", "family": "dipole layers between amorphous silica and largely crystalline hafnia", "design": {"dopant": "Ta", "codopant": null, "share": 50}, "added_cations_1e14_per_cm2": {"Ta": 7.26}, "method": "Learned potentials made this structure. NEP89 quenched the two films, and PET-MAD relaxed them, and then, with every mass set to 25 u, melted the middle of the stack at 5000 K, held it at 3200 K for 4.5 ps, cooled it to 1400 K in 9 ps and then to 100 K, and relaxed it. r²SCAN at 500 eV (PAW, Γ point, dipole correction) then relaxed it for up to 12 steps, towards 0.12 eV/Å. Atoms tagged 0 stayed where the potentials put them, and those tagged 2 moved as one body. The undoped stacks' and crystalline oxides' values were calculated beforehand in the DFT code, with the same PAW files. A threshold shift is the vacuum step of a blank, which is the same stack with a layer of HfO₂, less this stack's.", "check_against_measurements": "This method missed its check: for six elements, differences between mean shifts were 0.32 V off, where 0.25 was allowed and predicting no change gives 0.44. That supports a large change's direction, and not its size. The other quantities are unchecked.", "limits": "There is no silicon channel, gate metal or fixed charge, and the layer was put at the interface by hand. The potentials have no explicit long-range electrostatics. PET-MAD's energies favour large dipoles more than r²SCAN's do, so it probably exaggerates differences between layers. The slab's free faces can set its gap. The melt's height is fixed by an assumed volume for each oxide, which the added thickness mostly repeats.", "note": "This is one small glass. Its step scatters from glass to glass by 0.6 to 1.2 V, depending on the layer, so only the mean of many is a prediction. A state's shares are as the DFT code divides it among the atoms, and another division would give other shares.", "zero_of_the_shifts": "The blank only adds HfO₂ to HfO₂, which should shift nothing, yet its vacuum step lies 0.26 ± 0.05 V from that of the stack with no layer, for an unknown cause. So the zero of these shifts is unsure by about that much, and those from the blank were mostly more negative than the measured ones. This layer's mean shift is negative from the blank and positive from the stack with no layer, so the calculation doesn't show which way it moves a threshold.", "threshold_shift_of_all_cells_V": {"mean": -0.119, "standard_error": 0.067, "cells": 127, "mean_from_the_stack_with_no_layer": 0.142}, "r2SCAN": {"vacuum_step_hafnia_less_silica_eV": -2.435, "slab_gap_eV": 3.938, "highest_filled_state_shares": {"Si": 0.0, "O": 0.97, "Hf": 0.01, "Ta": 0.02}, "lowest_empty_state_shares": {"Si": 0.0, "O": 0.4, "Hf": 0.6, "Ta": 0.0}, "threshold_shift_V": 0.891, "largest_force_left_eV_per_angstrom": 0.22, "dopants": {"Ta": {"effective_coordination_number": 4.85, "oxygen_bond_angstrom": 1.929, "share_of_its_oxygens_on_Si": 0.3, "share_of_its_oxygens_on_Hf": 0.26}}, "Si_O_Si_bridges": 44, "oxygens_on_one_Si": 8, "O_O_bonds": 0}, "structure_from_the_learned_potentials": {"cell_angstrom": [10.5, 10.5, 30.0], "elements": "Si O Si Si Si O O O O Si O O Si O O O O O Si O O Si O O Si Si O Si O Si O O O O Si O O Si O Si O O O Si Si O Si Si Si O Si O O O Si O O O O O O O O Si O O O O O Si O O Hf O Hf O O O O O O Hf O O O Hf Hf O Hf O O Hf Hf Hf O O Hf O Hf O O Hf Hf Hf O Hf O O O Hf O O Hf Hf Hf O O O O O O Hf O O Hf O O O O O O O O O O Hf O O Hf Hf O O O O O Ta O Ta O O O O O O O Ta O O O Ta O O O Ta Ta Ta O O O Ta O O", "tags": "0000100111000100000111001101100111011011100001101100001110011011110010002212121222122121222221112111211221222211221221211221112222211111121111111111111111111111111111111111", "positions_angstrom": [[8.664, 9.329, 6.412], [10.185, 8.838, 6.352], [7.684, 6.596, 6.266], [7.259, 2.282, 8.691], [7.553, 8.215, 11.86], [2.057, 10.131, 6.334], [5.978, 1.662, 7.898], [2.313, 5.771, 11.269], [3.853, 10.091, 12.517], [2.821, 2.394, 9.234], [9.453, 3.037, 5.419], [3.985, 9.291, 7.809], [4.941, 5.082, 6.439], [9.976, 9.932, 10.051], [10.035, 4.465, 7.668], [1.264, 8.725, 8.397], [8.048, 9.364, 7.933], [1.68, 3.224, 8.465], [7.469, 8.053, 8.732], [5.563, 1.394, 12.203], [3.592, 7.411, 9.773], [2.256, 9.918, 12.538], [6.226, 5.941, 5.922], [8.746, 0.332, 5.802], [5.25, 4.341, 9.345], [3.774, 6.368, 11.008], [8.416, 2.32, 7.576], [9.23, 0.774, 10.652], [4.232, 3.119, 9.33], [5.539, 1.998, 6.352], [4.389, 0.881, 6.082], [0.032, 5.779, 12.588], [0.25, 7.378, 10.438], [7.902, 1.304, 9.857], [3.386, 0.126, 7.123], [2.437, 2.154, 10.776], [0.312, 4.85, 10.066], [2.026, 5.938, 6.286], [8.86, 0.618, 12.238], [5.196, 10.339, 11.657], [6.758, 3.704, 9.316], [6.88, 1.986, 5.429], [7.811, 8.13, 5.664], [4.512, 8.522, 9.11], [0.859, 4.606, 8.582], [10.376, 1.908, 10.621], [1.105, 2.047, 11.674], [1.22, 8.806, 6.776], [0.708, 5.992, 11.146], [4.913, 5.267, 10.616], [9.922, 4.499, 6.039], [8.8, 5.603, 5.643], [1.813, 5.718, 7.887], [5.887, 7.891, 8.591], [8.846, 10.118, 13.523], [0.793, 3.28, 12.632], [6.505, 9.454, 12.01], [4.932, 5.23, 8.042], [3.539, 5.602, 5.82], [1.811, 9.233, 11.121], [1.364, 0.765, 12.623], [0.9, 5.006, 5.523], [4.832, 9.801, 10.152], [0.708, 8.851, 9.96], [7.91, 8.076, 10.279], [7.023, 6.802, 12.388], [4.967, 3.49, 6.128], [1.839, 7.519, 6.033], [9.98, 10.447, 14.671], [8.409, 1.913, 6.005], [7.998, 6.759, 7.88], [3.024, 1.074, 8.366], [6.174, 5.148, 23.055], [7.286, 3.398, 22.765], [4.376, 10.456, 20.355], [10.007, 10.396, 22.567], [0.624, 6.744, 18.876], [7.616, 1.649, 24.579], [8.888, 5.01, 14.687], [4.807, 1.646, 24.531], [10.006, 3.391, 22.563], [3.51, 10.395, 24.154], [3.68, 3.013, 14.127], [2.038, 10.395, 22.762], [7.287, 10.4, 22.766], [1.844, 8.595, 19.145], [0.922, 1.645, 23.044], [3.488, 4.96, 20.322], [0.924, 8.646, 23.047], [2.365, 8.646, 24.577], [2.365, 1.648, 24.57], [8.762, 3.396, 24.152], [0.924, 5.144, 23.045], [10.207, 3.357, 20.448], [5.722, 10.471, 18.857], [8.248, 7.216, 19.422], [6.175, 8.65, 23.054], [5.317, 3.836, 15.942], [9.898, 6.702, 20.422], [6.234, 3.355, 19.069], [4.758, 10.398, 22.571], [4.475, 6.936, 20.415], [2.062, 5.222, 18.926], [8.761, 10.398, 24.154], [7.618, 5.147, 24.581], [1.801, 1.388, 18.364], [10.059, 1.646, 24.524], [4.808, 5.147, 24.53], [2.036, 6.896, 22.763], [6.171, 1.649, 23.054], [8.809, 1.936, 20.052], [1.038, 3.34, 18.935], [3.51, 6.895, 24.155], [3.508, 3.396, 24.154], [9.862, 0.072, 20.476], [10.005, 6.894, 22.563], [4.808, 8.645, 24.527], [7.781, 1.445, 17.137], [2.365, 5.145, 24.576], [7.779, 4.681, 17.332], [5.864, 1.566, 20.939], [8.764, 6.896, 24.155], [7.618, 8.652, 24.581], [0.691, 1.61, 20.977], [4.763, 3.342, 20.473], [3.261, 8.663, 20.729], [4.757, 6.896, 22.57], [10.06, 5.144, 24.52], [4.757, 3.396, 22.572], [2.037, 3.397, 22.759], [10.06, 8.641, 24.523], [8.82, 4.861, 20.19], [0.343, 8.601, 20.808], [3.121, 6.999, 18.867], [8.177, 10.049, 19.563], [6.853, 8.646, 18.901], [2.439, 0.988, 16.495], [7.286, 6.899, 22.771], [7.135, 1.454, 18.989], [7.147, 5.298, 19.127], [5.822, 8.644, 20.79], [4.226, 9.254, 16.211], [5.791, 6.826, 18.842], [0.77, 5.148, 20.917], [0.6, 10.365, 18.99], [5.49, 2.396, 13.882], [8.804, 8.646, 12.836], [5.606, 6.355, 13.614], [4.287, 7.044, 12.355], [7.608, 10.428, 14.555], [6.931, 8.947, 16.934], [2.946, 4.441, 17.343], [3.033, 10.245, 18.825], [6.578, 6.219, 15.307], [5.964, 5.213, 20.919], [2.5, 9.723, 15.847], [3.457, 1.951, 19.842], [7.26, 2.692, 14.659], [10.494, 1.443, 17.148], [7.228, 4.502, 15.552], [2.044, 9.266, 14.036], [3.971, 6.001, 14.822], [1.515, 4.704, 15.029], [0.054, 4.401, 13.974], [3.504, 4.387, 15.509], [6.017, 9.631, 15.439], [9.929, 2.743, 14.872], [5.875, 4.471, 13.44], [5.734, 8.32, 14.252], [9.256, 1.348, 15.848], [5.22, 0.883, 14.963], [1.587, 8.711, 17.045]]}, "structure_after_r2SCAN": {"cell_angstrom": [10.5, 10.5, 30.0], "elements": "Si O Si Si Si O O O O Si O O Si O O O O O Si O O Si O O Si Si O Si O Si O O O O Si O O Si O Si O O O Si Si O Si Si Si O Si O O O Si O O O O O O O O Si O O O O O Si O O Hf O Hf O O O O O O Hf O O O Hf Hf O Hf O O Hf Hf Hf O O Hf O Hf O O Hf Hf Hf O Hf O O O Hf O O Hf Hf Hf O O O O O O Hf O O Hf O O O O O O O O O O Hf O O Hf Hf O O O O O Ta O Ta O O O O O O O Ta O O O Ta O O O Ta Ta Ta O O O Ta O O", "tags": "0000100111000100000111001101100111011011100001101100001110011011110010002212121222122121222221112111211221222211221221211221112222211111121111111111111111111111111111111111", "positions_angstrom": [[8.664, 9.329, 6.412], [10.185, 8.838, 6.352], [7.684, 6.596, 6.266], [7.259, 2.282, 8.691], [7.491, 8.057, 11.82], [2.057, 10.131, 6.334], [5.978, 1.662, 7.898], [2.292, 5.742, 11.257], [3.839, 10.001, 12.508], [2.823, 2.391, 9.226], [9.453, 3.037, 5.419], [3.985, 9.291, 7.809], [4.941, 5.082, 6.439], [9.94, 9.876, 9.979], [10.035, 4.465, 7.668], [1.264, 8.725, 8.397], [8.048, 9.364, 7.933], [1.68, 3.224, 8.465], [7.469, 8.053, 8.732], [5.556, 1.301, 12.147], [3.607, 7.409, 9.795], [2.242, 9.832, 12.432], [6.226, 5.941, 5.922], [8.746, 0.332, 5.802], [5.247, 4.34, 9.343], [3.752, 6.344, 11.009], [8.416, 2.32, 7.576], [9.209, 0.708, 10.587], [4.227, 3.121, 9.346], [5.539, 1.998, 6.352], [4.389, 0.881, 6.082], [-0.004, 5.693, 12.58], [0.25, 7.37, 10.485], [7.885, 1.28, 9.834], [3.386, 0.126, 7.123], [2.438, 2.089, 10.757], [0.288, 4.84, 10.057], [2.026, 5.938, 6.286], [8.791, 0.462, 12.138], [5.183, 10.253, 11.639], [6.755, 3.699, 9.326], [6.88, 1.986, 5.429], [7.811, 8.13, 5.664], [4.512, 8.522, 9.11], [0.859, 4.606, 8.582], [10.362, 1.831, 10.63], [1.114, 1.959, 11.652], [1.22, 8.806, 6.776], [0.685, 5.957, 11.153], [4.902, 5.257, 10.624], [9.922, 4.499, 6.039], [8.8, 5.603, 5.643], [1.813, 5.718, 7.887], [5.887, 7.891, 8.591], [8.761, 9.936, 13.382], [0.83, 3.207, 12.598], [6.458, 9.31, 11.966], [4.932, 5.23, 8.042], [3.539, 5.602, 5.82], [1.844, 9.267, 10.973], [1.373, 0.684, 12.612], [0.9, 5.006, 5.523], [4.817, 9.803, 10.127], [0.685, 8.819, 9.92], [7.918, 7.98, 10.266], [6.926, 6.662, 12.358], [4.967, 3.49, 6.128], [1.839, 7.519, 6.033], [9.833, 10.356, 14.543], [8.409, 1.913, 6.005], [7.998, 6.759, 7.88], [3.024, 1.074, 8.366], [5.624, 4.492, 22.642], [6.736, 2.743, 22.351], [3.829, 9.849, 19.948], [9.457, 9.74, 22.154], [0.132, 6.118, 18.461], [7.066, 0.994, 24.165], [8.814, 4.933, 14.593], [4.258, 0.99, 24.117], [9.456, 2.736, 22.149], [2.96, 9.74, 23.74], [3.566, 2.916, 13.885], [1.488, 9.739, 22.348], [6.737, 9.745, 22.352], [1.35, 7.965, 18.7], [0.372, 0.99, 22.63], [2.963, 4.357, 19.994], [0.374, 7.99, 22.633], [1.816, 7.991, 24.163], [1.815, 0.992, 24.156], [8.212, 2.74, 23.738], [0.374, 4.489, 22.631], [9.676, 2.735, 20.037], [5.188, 9.815, 18.487], [7.748, 6.573, 19.077], [5.625, 7.994, 22.64], [5.191, 3.559, 15.748], [9.419, 6.07, 20.015], [5.743, 2.728, 18.685], [4.208, 9.743, 22.157], [3.964, 6.306, 20.014], [1.599, 4.605, 18.546], [8.211, 9.742, 23.74], [7.068, 4.491, 24.167], [1.18, 0.818, 18.072], [9.51, 0.991, 24.11], [4.258, 4.491, 24.116], [1.486, 6.24, 22.349], [5.622, 0.993, 22.64], [8.304, 1.303, 19.648], [0.582, 2.793, 18.594], [2.96, 6.239, 23.741], [2.958, 2.74, 23.74], [9.356, -0.592, 20.048], [9.455, 6.239, 22.15], [4.258, 7.99, 24.113], [7.161, 0.698, 16.762], [1.815, 4.49, 24.162], [7.603, 4.11, 17.124], [5.325, 0.94, 20.535], [8.214, 6.24, 23.741], [7.068, 7.996, 24.167], [0.188, 0.956, 20.517], [4.232, 2.722, 20.054], [2.747, 8.038, 20.298], [4.207, 6.24, 22.156], [9.51, 4.488, 24.106], [4.207, 2.74, 22.158], [1.487, 2.742, 22.345], [9.51, 7.985, 24.109], [8.298, 4.239, 19.892], [-0.153, 7.965, 20.415], [2.643, 6.375, 18.462], [7.59, 9.429, 19.351], [6.374, 7.992, 18.591], [1.842, 0.523, 16.224], [6.736, 6.244, 22.357], [6.611, 0.81, 18.648], [6.657, 4.661, 18.789], [5.305, 7.978, 20.437], [4.066, 9.138, 15.98], [5.299, 6.185, 18.45], [0.256, 4.52, 20.524], [0.001, 9.661, 18.49], [5.389, 2.279, 13.823], [8.763, 8.45, 12.776], [5.53, 6.318, 13.654], [4.22, 6.994, 12.392], [7.486, 10.284, 14.368], [6.757, 8.488, 16.729], [2.766, 3.811, 17.156], [2.47, 9.671, 18.444], [6.462, 6.071, 15.358], [5.438, 4.566, 20.529], [2.265, 9.302, 15.622], [2.916, 1.325, 19.508], [7.255, 2.444, 14.617], [9.822, 1.159, 17.046], [7.175, 4.35, 15.311], [1.905, 8.976, 13.784], [3.899, 5.803, 14.778], [1.41, 4.613, 15.019], [-0.002, 4.262, 13.923], [3.397, 4.14, 15.367], [5.926, 9.555, 15.438], [9.817, 2.589, 14.75], [5.972, 4.376, 13.469], [5.723, 8.234, 14.206], [8.809, 1.2, 15.531], [5.078, 0.803, 14.867], [1.365, 8.066, 16.612]]}, "run_times": ["melt and quench of 2 cells with the learned potential PET-MAD, 64 runs (172 atoms): 2,169 to 5,211 s each on 4 vCPUs (AMD EPYC, Intel Xeon).", "r²SCAN relaxation, 128 runs (172 atoms): 123 to 933 s each on 16 vCPUs (AMD EPYC, Intel Xeon).", "HSE06 single point, 4 runs (172 atoms): 501 to 856 s each on 16 vCPUs (AMD EPYC, Intel Xeon)."]}